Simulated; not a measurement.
{"formula": "Tl9SmTe6", "space_group": "I4/m", "property": "band gap under pressure", "method": {"name": "r²SCAN+rVV10, from cells of slightly less and more volume with the shape and atoms relaxed, at 0 K", "program": "our DFT code", "known_error": "In our tests of r²SCAN on nine mostly stiff crystals without moments, the gap's dE/d ln V was on average 1.0 eV from the measured one and its dE/dP 7 meV per GPa, though a soft crystal's error per GPa can be many times that; none of those tests used our PAW files with 4f in the core."}, "notes": ["With 4f held in the core, the band edges are those of the other electrons, and the real crystal may have a 4f level between them.", "The slopes leave out spin–orbit coupling, which can change them.", "The remaining notes are on the crystal's structure and ground state.", "Sm is calculated as trivalent, with its 4f electrons held in the core, so their moment and levels are left out. Its PAW file is pslibrary's, regenerated with an added f projector that was set by agreement with VASP.", "Sm's empty 4f level may really lie below the conduction band, and narrow the gap.", "Without spin–orbit coupling, a narrow gap in r²SCAN+rVV10 of a compound of Sb, Te, Hg or Tl can be too wide as well as too narrow.", "With spin–orbit coupling a gap in r²SCAN+rVV10 is usually too narrow, so it needn't be nearer the real one than the gap without."], "structure": {"cell": {"a": 8.895, "c": 13.179}, "sites": [["Tl", "2a", 0, 0, 0], ["Tl", "16i", 0.1382, 0.3445, 0.1602], ["Sm", "2b", 0, 0, 0.5], ["Te", "4e", 0, 0, 0.2626], ["Te", "8h", 0.1748, 0.6511, 0]], "relaxed_in": "r²SCAN+rVV10", "starting_structure": "a calculated one from the Materials Project"}, "values": {"gap_slope_with_pressure_meV_per_GPa": -104, "gap_slope_with_log_volume_eV": 3.18, "least_direct_gap_slope_with_log_volume_eV": 2.33, "hydrostatic_bulk_modulus_GPa": 30.6}, "ground_state": {"method": "r²SCAN+rVV10", "program": "Our DFT code, and our DFT code for spin–orbit coupling", "energy_above_hull_meV_per_atom": 0, "band_gap_eV": 0.67, "band_gap_with_spin_orbit_eV": 0.45, "magnetic_order_without_4f_moments": "none"}, "notes_on_the_results": {"notes": ["With 2% less and more volume (steps of 0.02 in ln V), and the shape and atoms relaxed, the pressure changes by +0.65 and −0.57 GPa, which is a bulk modulus of 30.6 GPa. Each 1% of volume changes a by 0.30% and c by 0.41%.", "The r²SCAN+rVV10 gap changes by −68 meV when squeezed and by +59 meV when stretched, so dE/d ln V is 3.18 eV and dE/dP is −104.0 meV per GPa.", "The least direct gap changes by −49 meV when squeezed and by +44 meV when stretched, so its dE/d ln V is 2.33 eV and its dE/dP is −76.1 meV per GPa.", "The remaining notes are on the crystal's structure and ground state.", "The earlier builds can't add it with PAW files that hold 4f electrons in the core. The two runs' gaps are 0.45 eV with the coupling and 0.67 eV without it, and the gap that is given adds that change to the ground state's own."]}, "run_times": {"this_property": ["Our DFT code, r²SCAN+rVV10 relaxation in a fixed cell, 7 runs (16 atoms, 75 k-points): from 15 s (1 step) to 31 s (5 steps) on 16 vCPUs (AMD EPYC), summing to 2.4 min.", "Our DFT code, r²SCAN+rVV10 single point with band energies, 3 runs (16 atoms, 4×4×4 k-mesh, bands at 17 k-points): 9 to 12 s each on 16 vCPUs (AMD EPYC), summing to 33 s.", "Together these used 48 vCPU-minutes."]}}